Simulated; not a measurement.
{"formula": "Y3PdGa12", "space_group": "P4/mmm", "property": "plasma frequency and Fermi velocity", "method": {"name": "r²SCAN", "program": "The DFT code and BoltzTraP2 26.3.1", "known_error": "In our tests on 28 metals, its plasma frequencies missed the measured ones by 13% in the median and were mostly too high, most of all in the magnets Fe and FeSn, at 1.7 and 2.6 times the measured."}, "notes": ["BoltzTraP2 interpolated the bands from 1224 irreducible k-points. The sums over the Fermi surface are at 300 K, without spin–orbit coupling. The plasma frequency is Drude's, unscreened. All electrons are taken to have one mean free path λ, which isn't calculated. Correlations that make electrons heavier are left out."], "values": {"plasma_frequency_eV": 4.7, "rms_fermi_velocity_1e5_m_per_s": 6.71, "resistivity_times_mean_free_path_1e-16_ohm_m2": 16.2, "lowest_plasma_frequency_eV": 3.69, "highest_plasma_frequency_eV": 5.13, "resistivity_times_mean_free_path_along_best_axis_1e-16_ohm_m2": 13.9, "resistivity_times_mean_free_path_along_worst_axis_1e-16_ohm_m2": 24.2}, "structure": {"cell": {"a": 4.188, "c": 16.8}, "sites": [["Y", "1a", 0, 0, 0], ["Y", "2g", 0, 0, 0.2619], ["Pd", "1b", 0, 0, 0.5], ["Ga", "1c", 0.5, 0.5, 0], ["Ga", "1d", 0.5, 0.5, 0.5], ["Ga", "2h", 0.5, 0.5, 0.2427], ["Ga", "4i", 0, 0.5, 0.1296], ["Ga", "4i", 0, 0.5, 0.3945]], "relaxed_in": "r²SCAN", "starting_structure": "a calculated one from the Alexandria database"}, "ground_state": {"method": "r²SCAN", "program": "dft", "energy_above_hull_meV_per_atom": 102, "magnetic_order": "none"}, "notes_on_the_results": {"notes": ["The plasma frequency is 5.13 eV in the ab plane and 3.69 along c, with a root mean square of 4.70. On their own k-mesh, these sums have 0.35 states per eV and atom at the Fermi level.", "The resistivity times λ is 13.9 × 10⁻¹⁶ Ω m² in the ab plane and 24.2 along c, with a harmonic mean of 16.2."]}, "run_times": {"this_property": ["r²SCAN single point with band energies, 9 runs (16 atoms, 196 k-points): from 11 s (bands at 40 k-points) to 2.6 min (bands at 1,224 k-points) on 16 vCPUs, summing to 7.1 min.", "BoltzTraP2, band interpolation and Boltzmann transport, 5 runs (16 atoms, 7 bands): from 4 s (40 irreducible k-points) to 14 s (1,224 irreducible k-points) on 4 vCPUs (AMD EPYC), summing to 35 s.", "Together these used 1.9 vCPU-hours."]}}